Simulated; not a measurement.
{"formula": "Li2EuGeSe4", "space_group": "I-42m", "property": "band gap and magnetic moments under pressure", "method": {"name": "r²SCAN, from cells of slightly less and more volume with the shape and atoms relaxed, at 0 K", "program": "dft", "known_error": "In our tests of r²SCAN on nine mostly stiff crystals without moments, the gap's dE/d ln V was on average 1.0 eV from the measured one and its dE/dP 7 meV per GPa, though a soft crystal's error per GPa can be many times that, and those tests say nothing of a magnet's slopes."}, "notes": ["The remaining notes are on the crystal's structure and ground state.", "r²SCAN can make the volume of a compound of divalent Eu 5% too small.", "r²SCAN puts europium's filled 4f states too high, so the real gap may be much wider than r²SCAN's.", "r²SCAN can choose the wrong magnetic order, or give one to a crystal that really has none."], "values": {"gap_slope_with_pressure_meV_per_GPa": -30.6, "gap_slope_with_log_volume_eV": 1.14, "least_direct_gap_slope_with_log_volume_eV": 1.06, "log_moment_slope_with_log_volume": 0.02, "hydrostatic_bulk_modulus_GPa": 37.2}, "structure": {"cell": {"a": 6.899, "c": 7.979}, "sites": [["Li", "4d", 0, 0.5, 0.25], ["Eu", "2a", 0, 0, 0], ["Ge", "2b", 0, 0, 0.5], ["Se", "8i", 0.199, 0.199, 0.3319]], "relaxed_in": "r²SCAN", "starting_structure": "a calculated one, made by putting other elements into a structure from the Materials Project or the Crystallography Open Database and relaxing it with the learned potential PET-OMat"}, "ground_state": {"method": "r²SCAN", "program": "dft", "energy_above_hull_meV_per_atom": 0, "band_gap_eV": 0.17, "magnetic_order": "antiferromagnetic"}, "notes_on_the_results": {"notes": ["With 1% less and more volume (steps of 0.01 in ln V), and the shape and atoms relaxed, in the same magnetic order, the pressure changes by +0.38 and −0.36 GPa, which is a bulk modulus of 37.2 GPa. Each 1% of volume changes a by 0.25% and c by 0.51%.", "The r²SCAN gap changes by −11 meV when squeezed and by +12 meV when stretched, so dE/d ln V is 1.14 eV and dE/dP is −30.6 meV per GPa.", "The least direct gap changes by −10 meV when squeezed and by +11 meV when stretched, so its dE/d ln V is 1.06 eV and its dE/dP is −28.7 meV per GPa.", "The integral of the spin density's size, which is 0.89 μB per atom, changes by −0.02% when squeezed and by +0.02% when stretched, so d ln m/d ln V is 0.02."]}, "run_times": {"this_property": ["r²SCAN relaxation in a fixed cell, 5 runs (16 atoms, 96 k-points, spin-polarised): from 23 s (1 step) to 50 s (4 steps) on 16 vCPUs (Intel Xeon), summing to 3.0 min.", "r²SCAN single point with band energies, 3 runs (16 atoms, 96 k-points, bands at 43 k-points, spin-polarised): 26 to 33 s each on 16 vCPUs (Intel Xeon), summing to 90 s.", "Together these used 73 vCPU-minutes."]}}